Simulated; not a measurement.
{"formula": "CrV2S4", "space_group": "C2/m", "property": "vacancy", "of": {"defect": "S vacancy", "site": ["S", "4i", 0.3672, 0, 0.0262], "charge": 0}, "method": {"name": "r²SCAN supercell, relaxed in a fixed cell", "program": "dft", "known_error": "In 25 pure metals the vacancy's energy was 0.3 eV from the measured one on average and up to 1.1 eV off; no alloy or metallic compound was checked, and of magnetic compounds only two oxides, whose O vacancies were 0.3 and 0.9 eV too high."}, "notes": ["It is in an antiferromagnetic supercell of 70 atoms that repeats every 10.6 Å.", "In the compound the chemical potential of S is at most its element's, and wherever it is lower, the vacancy costs less by as much.", "An element's sites are numbered in the order in which the structure lists them.", "The remaining notes are on the crystal's structure and ground state.", "r²SCAN can give a metal moments that are too large, or that the real one lacks, and can choose the wrong order."], "caution": "The crystal's structure or ground state is in some doubt; see the notes after the results.", "structure": {"cell": {"a": 12.551, "b": 3.399, "c": 6.001, "beta": 116.35}, "sites": [["Cr", "2a", 0, 0, 0], ["V", "4i", 0.2615, 0, 0.2997], ["S", "4i", 0.1137, 0, 0.4436], ["S", "4i", 0.3672, 0, 0.0262]], "relaxed_in": "r²SCAN", "starting_structure": "a calculated one from the Materials Project"}, "values": {"formation_energy_with_its_atom_put_in_its_element_eV": 3.36, "the_same_with_no_atom_moved_eV": 3.61, "element_as": "orthorhombic S₈ (space group Fddd)", "change_of_net_moment_muB": 0.1}, "ground_state": {"method": "r²SCAN", "program": "dft", "energy_above_hull_meV_per_atom": 16, "magnetic_order": "antiferromagnetic"}, "notes_on_the_results": {"notes": ["Of the sites that DFT relaxed, the cheapest is S2.", "Relaxing moves the nearest atoms: 2 Cr by 0.07 Å outwards; 3 V by 0.11 Å outwards on average.", "A learned potential (PET-OMat) gave DFT its first guesses, and found no other low minimum by pushing the atoms around this vacancy. Also relaxed: S1, 0.25 eV higher (its largest move is V's 0.12 Å). That comparison is only on the relaxation's coarser k-points.", "The remaining notes are on the crystal's structure and ground state.", "In its magnetic order, a distortion strains the crystal by up to 0.5% and shifts atoms by up to 0.02 Å, which is averaged out in the structure that is given.", "The ground state's bands, in r²SCAN, touch or overlap only slightly, and that functional can close a real gap."]}, "run_times": {"this_property": ["The learned potential PET-OMat, relaxations of a supercell with a vacancy (69 atoms, 2 defect positions): 45 s on 16 vCPUs (AMD EPYC).", "r²SCAN relaxation in a fixed cell, 3 runs (18 k-points, spin-polarised): from 4.0 min (69 atoms, 5 steps) to 8.2 min (69 atoms, 8 steps) on 16 vCPUs (Intel Xeon), summing to 17 min.", "r²SCAN single point, 5 runs (spin-polarised): from 13 s (14 atoms, 90 k-points) to 21 min (69 atoms, 150 k-points) on 16 vCPUs (Intel Xeon), summing to 27 min.", "Together these used 12 vCPU-hours.", "Its runs, timed or not, include those on the perfect crystal, but not any shared ones behind its element's energy."]}}